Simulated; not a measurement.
{"formula": "Ba3MgTa2O9", "space_group": "P-3m1", "property": "lattice thermal conductivity", "of": {"temperature_K": 600}, "method": {"name": "the phonons' Boltzmann equation with three-phonon, four-phonon and isotope scattering, and wave-like tunnelling between branches, on forces from r²SCAN", "program": "The DFT code, phono3py 4.13 and FourPhonon 1.3, with our own scripts for the force constants", "known_error": "In our test of r²SCAN near 300 K on 44 crystals that are bonded in three dimensions, it lay typically 13% above single crystals' measured values and 50% above polycrystals', and one in ten was off by a factor of 2."}, "notes": ["The conductivity is a mean over directions, for the perfect lattice as it is at 0 K, whether or not that survives to this temperature.", "The force constants were fitted to the forces in 84 randomly displaced supercells, with Born charges found by perturbation theory with r²SCAN.", "The strongest bonds set the cubic forces' share, which says little of a loosely held atom.", "The carriers' medians are weighted by the heat that each mode carries, and that of the free path needn't be the product of the other two. These medians follow whichever modes still carry the heat, so more scattering can raise them.", "Branches are counted from the lowest at each wavevector.", "The phonons' mesh has 567 wavevectors, and a listed mode's share of the heat is that of all its equivalent wavevectors together. The modes nearest Γ also stand for the longer waves that the mesh misses, so their shares, and those of the lowest frequencies, depend on the mesh.", "Tunnelling between branches is in the conductivity, and is left out of the shares of the heat and of the medians.", "The grains' walls are taken to scatter every phonon. The values by axis within one grain have the bulk crystal's tunnelling.", "An element's sites are numbered in the order in which the structure lists them.", "Wavevectors q are in the reciprocal axes of the conventional cell.", "The values leave out spin–orbit coupling.", "The remaining notes are on the crystal's structure and ground state.", "In a wide-gap oxide of Ti, V, Nb, Ta, Mo or W, the gap in r²SCAN is typically 0 to 15% below the measured edge of absorption, by our tests."], "structure": {"cell": {"a": 5.781, "c": 7.103}, "sites": [["Ba", "1a", 0, 0, 0], ["Ba", "2d", "1/3", "2/3", 0.3363], ["Mg", "1b", 0, 0, 0.5], ["Ta", "2d", "1/3", "2/3", 0.823], ["O", "3e", 0.5, 0, 0], ["O", "6i", 0.1719, 0.8281, 0.6752]], "relaxed_in": "r²SCAN", "starting_structure": "a measured one from the Crystallography Open Database"}, "values": {"conductivity_W_per_m_K": 3.2, "conductivity_by_axis_W_per_m_K": {"a": 3.4, "b": 3.4, "c": 2.9}, "isotopically_pure_conductivity_W_per_m_K": 3.2, "conductivity_in_100_nm_grains_W_per_m_K": 2.7, "conductivity_by_axis_within_one_100_nm_grain_W_per_m_K": {"a": 2.8, "b": 2.8, "c": 2.4}, "frequency_below_which_heat_is_carried_in_100_nm_grains_cm-1": {"50%": 83, "90%": 346}, "percent_of_heat_by_the_lowest_three_branches_in_100_nm_grains": 53, "lattice_thermal_diffusivity_mm2_per_s": 1.1, "isochoric_heat_capacity_MJ_per_m3_K": 2.84, "heat_carriers": {"median_free_path_nm": 12, "median_speed_km_per_s": 2.8, "median_lifetime_ps": 4.6, "percent_of_heat_capacity_that_carries_half_the_heat": 0.95}, "frequency_below_which_heat_is_carried_cm-1": {"50%": 72, "90%": 324}, "percent_of_heat_by_frequency_cm-1": {"0 to 50": 34, "50 to 100": 30, "100 to 150": 11, "150 to 200": 5, "200 to 250": 4, "250 to 300": 4, "300 to 350": 5, "350 to 400": 4, "over 400": 3}, "percent_of_heat_by_branch": {"1": 16, "2": 22, "3": 24, "4": 1, "5": 1, "6": 1, "7 to 45": 34}, "modes_that_carry_the_most_heat": [{"branch": 3, "at": "q = (1/9, 0, 0)", "equivalent_wavevectors": 6, "frequency_cm-1": 44, "speed_km_per_s": 5.8, "lifetime_ps": 15, "percent_of_heat": 7.5}, {"branch": 2, "at": "q = (1/9, 0, 0)", "equivalent_wavevectors": 6, "frequency_cm-1": 26, "speed_km_per_s": 3.3, "lifetime_ps": 24, "percent_of_heat": 3.9}, {"branch": 3, "at": "q = (0, 0, 1/7)", "equivalent_wavevectors": 2, "frequency_cm-1": 41, "speed_km_per_s": 5.9, "lifetime_ps": 20, "percent_of_heat": 3.4}, {"branch": 3, "at": "q = (1/9, 0, 1/7)", "equivalent_wavevectors": 6, "frequency_cm-1": 58, "speed_km_per_s": 5.4, "lifetime_ps": 9.2, "percent_of_heat": 3.4}, {"branch": 2, "at": "q = (0, 1/9, 1/7)", "equivalent_wavevectors": 6, "frequency_cm-1": 36, "speed_km_per_s": 3.3, "lifetime_ps": 19, "percent_of_heat": 2.5}, {"branch": 2, "at": "q = (1/9, 0, 1/7)", "equivalent_wavevectors": 6, "frequency_cm-1": 35, "speed_km_per_s": 3.4, "lifetime_ps": 17, "percent_of_heat": 2.5}, {"branch": 3, "at": "q = (0, 1/9, 1/7)", "equivalent_wavevectors": 6, "frequency_cm-1": 55, "speed_km_per_s": 5.2, "lifetime_ps": 6.7, "percent_of_heat": 2.4}, {"branch": 3, "at": "q = (1/9, 1/9, 1/7)", "equivalent_wavevectors": 12, "frequency_cm-1": 80, "speed_km_per_s": 4.7, "lifetime_ps": 4.9, "percent_of_heat": 2.2}], "heat_capacity_weighted_anharmonic_linewidth_percent_of_frequency": 3.8, "cubic_forces_at_classical_thermal_displacements_percent_of_harmonic": 19, "four_phonon_percent_of_heat_carrying_phonons_scattering": 11, "tunnelling_percent_of_conductivity": 19}, "ground_state": {"method": "r²SCAN", "program": "dft", "energy_above_hull_meV_per_atom": 0, "magnetic_order": "none"}, "notes_on_the_results": {"notes": ["The conductivity would be 10% higher without four-phonon scattering, and unchanged in the relaxation-time approximation.", "Our own correction for the longest sound waves, which phono3py's mesh samples poorly, gives 11% of the conductivity.", "Tunnelling isn't calculated again for the mean values without four-phonon scattering, with one isotope of each element and in grains, but is held at 0.61 W/(m K).", "By the fitted force constants, the lowest optical mode at Γ is 100 cm⁻¹, moving the atoms mostly along c, with 92% of its kinetic energy on Ba (79% on Ba1 and 13% on Ba2); and the lowest mode of the waves that double the cell, at A, is 58 cm⁻¹, moving the atoms mostly perpendicular to c, with 47% of its kinetic energy on Ba (27% on Ba1 and 20% on Ba2) and 43% on Ta.", "A separate calculation of its harmonic spectrum, by frozen waves, found no imaginary mode at its own wavevectors."]}, "run_times": {"this_property": ["Drawing of randomly displaced supercells: 2 s on 4 vCPUs (AMD EPYC).", "r²SCAN single point, 86 runs: from 12 s (75 atoms, 4 k-points) to 2.4 min (75 atoms, 9 k-points) on 4 vCPUs, summing to 44 min.", "r²SCAN single point, 2 runs (60 atoms, 6 k-points): 6 to 10 s each on 16 vCPUs (Intel Xeon).", "r²SCAN DFPT permittivity and Born charges with their ground state (15 atoms, 4×4×4 k-mesh, further k-points of its own for the field's response): 39 s on 4 vCPUs (AMD EPYC).", "phono3py and FourPhonon, phonon Boltzmann transport with three-phonon scattering and randomly sampled four-phonon processes, after a fit of force constants to given forces (15 atoms, 567 three-phonon q-points): 3.6 min on 16 vCPUs (AMD EPYC).", "Together these used 4.0 vCPU-hours."]}}